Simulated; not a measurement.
{"material": "α-FeSi₂ on InAlAs₂(001)", "family": "semiconductors under one contact", "design": {"semiconductor": "InAlAs2", "face": "(001)", "contact": "alpha-FeSi2"}, "name": "α-FeSi₂ on InAlAs₂(001)", "semiconductor": "InAlAs2", "semiconductor_face": "(001)", "contact": "alpha-FeSi2", "contact_structure": "tetragonal", "contact_space_group": "P4/mmm", "spin": "none, so any magnetic order is left out", "terminating_element": null, "segregated_element": null, "method": "Periodic cells of alternating semiconductor and contact, each with two interfaces and its own orientation of the contact, which takes the strain. The learned potential PET-MAD chose each cell's endings and arrangement. Our DFT code then relaxed all but the semiconductor's middle in r²SCAN (PAW, 480 eV). A barrier joins r²SCAN's Fermi level to the bulk's HSE06 band edges through the electrostatic potential in that middle, with spin–orbit coupling in the valence edge. It and the interface energy are means of the cell's two interfaces. The interface energy is against the bulk semiconductor and the strained contact, whose strain energy is the learned potential's, at the chemical potentials given, which are in the middle of any range that is left free, and against the pure element for any added atoms. That with no reservoir has each cell at the potentials that favour it least, of those that the two crystals allow with the difference between the two mixed elements held as given. A relaxation has settled once its forces are under 0.12 eV/Å and the next step promises under 0.03 eV, or once they are under 0.35 eV/Å and two steps have gained under 0.03 eV.", "check_against_measurements": {"summary": "The calculated electron barriers were compared with 84 published values, for cleanly laid metals and a few silicides on 16 semiconductors, and their difference between two semiconductors under one contact was 0.42 eV off (root mean square), or 0.38 eV without two partly finished cases. Diamond, SiC, GaN and ZnO were then set aside, as their barriers had been 0.6 to 1.2 eV off in separate checks of changing the contact, and on the other eleven it was 0.30 eV off, against 0.58 eV for predicting none, with barriers that were 0.16 eV too low on average, and nearly 0.4 eV on ZnS, ZnTe and CdTe. The difference between two contacts on one III–V crystal was worse than predicting none, and so was that between two nitrides or other such compounds on Si or Ge. On Ge, counting a later comparison, six of the seven contacts that were calculated under 0.35 eV measure 0.49 to 0.60. The ordered alloys, InAs, GaSb, AlSb, AlP, BP, BAs, BeTe, CdSe, the polar faces of CdS, compound contacts on any of these but Si and Ge, hole barriers, interface energies and the effect of changing the face are unchecked.", "properties": {"electron barrier": {"bar": "missed, with an error in a change of 0.42 eV, against a bar of 0.40 and 1.50 for predicting no change, once two partly finished cases are counted", "least_change_taken_as_resolved": "0.45 eV"}}, "failed": {"a barrier's change between two contacts on one III–V crystal": "an error in a change of 0.22 eV, against a bar of 0.40 and 0.17 for predicting no change", "a barrier's change between two nitrides or other such compounds on Si or Ge": "an error in a change of 0.36 eV, against a bar of 0.40 and 0.26 for predicting no change"}}, "notes": ["arsenic's chemical potential is against its layers as r²SCAN relaxed them, which lie much further apart than in grey arsenic", "every interface is clean and at 0 K; the search lets the outer 3 to 4 Å of each crystal mix, which for a reactive metal can take up most or all of the contact, as that may be only 11 Å thick", "the search is short and can miss the lowest arrangement, and the barriers have no image lowering or band bending", "the k-mesh is shifted to leave out the zone's centre, so states at a band's very edge aren't sampled; a negative barrier means that the Fermi level lies in the band, and its size is rough", "VASP supplied the band edges' small steps from the k-mesh to the true extrema, and the spin–orbit shift", "the two mixed elements' chemical potentials differ as the energies of formation of InAs and AlAs do, or as nearly as the contact allows", "InAlAs₂ is an ordered crystal, which stands for the alloy with equal parts"], "caution": "Some of these results are doubtful; see the notes after them.", "electron_barrier_eV": 0.45, "hole_barrier_eV": 0.91, "hse06_band_gap_eV": 1.36, "interface_energy_J_per_m2": 2.08, "interface_energy_with_no_reservoir_J_per_m2": 2.42, "values_are": "means over the cells", "cells_without_a_result": 0, "barrier_standard_error_eV": 0.1, "barrier_standard_error_is": "from these cells' scatter", "chemical_potentials_against_the_elements_eV": {"In": -0.37, "Al": -0.85, "As": -0.37, "Fe": -0.32, "Si": -0.16}, "cells": [{"contact_face": "(001)", "contact_strains_percent": [-2.1, -2.1], "area_angstrom2": 69.1, "formula": "Al18As36Fe40In18Si60", "electron_barrier_eV": 0.27, "hole_barrier_eV": 1.09, "interface_energy_J_per_m2": 2.42, "k_mesh": [4, 4, 1], "largest_force_eV_per_angstrom": 0.089, "relaxation_settled": true, "thickest_mixed_layer_angstrom": 0.0, "contact_atoms": 100, "contact_atoms_over_3.6_angstrom_from_the_semiconductors": 65, "structure_from_the_learned_potential": {"lattice_angstrom": [[8.311, 0.0, 0.0], [0.0, 8.311, 0.0], [1.42, -0.01, 41.899]], "species": ["Si", "Si", "Si", "Si", "Si", "Si", "Si", "Si", "Si", "Si", "Fe", "Fe", "Fe", "Fe", "Fe", "Fe", "Fe", "Fe", "Fe", "Fe", "As", "As", "As", "As", "Al", "In", "In", "In", "As", "As", "As", "As", "In", "In", "Al", "Al", "Al", "Al", "As", "As", "As", "As", "In", "In", "In", "In", "As", "As", "As", "As", "Al", "Al", "Al", "Al", "As", "As", "As", "As", "In", "In", "In", "In", "As", "As", "As", "As", "Al", "Al", "Al", "Al", "As", "As", "As", "As", "In", "In", "In", "In", "As", "As", "As", "As", "Al", "Al", "In", "Al", "Al", "Al", "As", "As", "As", "As", "Fe", "Fe", "Fe", "Fe", "Fe", "Fe", "Fe", "Fe", "Fe", "Fe", "Si", "Si", "Si", "Si", "Si", "Si", "Si", "Si", "Si", "Si", "Si", "Si", "Si", "Si", "Si", "Si", "Si", "Si", "Si", "Si", "Fe", "Fe", "Fe", "Fe", "Fe", "Fe", "Fe", "Fe", "Fe", "Fe", "Si", "Si", "Si", "Si", "Si", "Si", "Si", "Si", "Si", "Si", "Si", "Si", "Si", "Si", "Si", "Si", "Si", "Si", "Si", "Si", "Fe", "Fe", "Fe", "Fe", "Fe", "Fe", "Fe", "Fe", "Fe", "Fe", "Si", "Si", "Si", "Si", "Si", "Si", "Si", "Si", "Si", "Si"], "cartesian_positions_angstrom": [[1.516, 3.813, -14.622], [5.674, -0.374, -14.619], [6.49, 5.485, -14.618], [2.316, 1.307, -14.629], [0.652, 6.274, -14.552], [8.121, 0.466, -14.558], [4.793, 2.117, -14.602], [3.971, 4.64, -14.536], [7.332, 2.966, -14.561], [3.158, 7.11, -14.537], [2.305, 5.437, -13.24], [8.149, 4.63, -13.252], [4.884, 6.315, -13.236], [0.705, 2.158, -13.284], [5.659, 3.805, -13.386], [6.451, 1.294, -13.298], [3.997, 0.465, -13.3], [1.477, -0.335, -13.31], [3.118, 2.931, -13.244], [7.278, 7.118, -13.156], [6.439, 5.2, -11.765], [2.396, 1.125, -11.786], [1.45, 3.771, -11.749], [5.606, -0.285, -11.703], [8.043, 0.81, -11.65], [3.551, 5.918, -11.128], [0.704, 6.499, -11.299], [5.052, 2.504, -11.33], [7.874, 1.9, -8.819], [0.372, 6.216, -8.604], [4.46, 2.196, -8.661], [3.819, 6.251, -8.514], [2.002, 2.372, -9.421], [6.244, 6.505, -9.357], [0.045, 0.026, -7.272], [-0.04, 4.027, -7.369], [4.168, 8.412, -7.263], [4.163, 4.168, -7.187], [6.256, -0.022, -5.929], [6.264, 4.176, -5.915], [2.102, 0.043, -5.908], [2.03, 4.112, -5.937], [6.233, 6.233, -4.298], [6.233, 2.078, -4.298], [2.078, 6.233, -4.298], [2.078, 2.078, -4.298], [0.0, 6.233, -2.695], [0.0, 2.078, -2.695], [4.156, 6.233, -2.695], [4.156, 2.078, -2.695], [0.0, 0.0, -1.348], [0.0, 4.156, -1.348], [4.156, 8.311, -1.348], [4.156, 4.156, -1.348], [6.233, 0.0, 0.0], [6.233, 4.156, 0.0], [2.078, 0.0, 0.0], [2.078, 4.156, 0.0], [6.233, 6.233, 1.603], [6.233, 2.078, 1.603], [2.078, 6.233, 1.603], [2.078, 2.078, 1.603], [0.0, 6.233, 3.206], [0.0, 2.078, 3.206], [4.156, 6.233, 3.206], [4.156, 2.078, 3.206], [0.0, 0.0, 4.554], [0.0, 4.156, 4.554], [4.156, 8.311, 4.554], [4.156, 4.156, 4.554], [6.259, 0.015, 5.925], [6.224, 4.135, 5.917], [2.05, 0.015, 5.926], [2.086, 4.118, 5.914], [2.002, 6.212, 7.458], [6.313, 6.226, 7.474], [6.24, 2.08, 7.556], [2.069, 2.073, 7.566], [4.15, 6.328, 8.928], [-0.004, 2.383, 9.177], [4.158, 1.774, 9.172], [0.006, 6.05, 9.174], [4.185, 4.091, 9.794], [0.005, 0.06, 9.817], [4.208, 7.014, 11.458], [0.217, 2.87, 11.727], [8.093, 5.57, 11.728], [3.952, 1.461, 11.74], [5.589, 4.443, 11.805], [2.754, 3.957, 11.81], [1.401, 0.349, 11.829], [6.924, 8.118, 11.835], [2.086, 2.155, 13.211], [6.237, 6.294, 13.224], [1.247, 4.628, 13.358], [7.076, 3.813, 13.369], [0.397, 7.175, 13.381], [5.411, 0.475, 13.383], [4.56, 3.02, 13.39], [7.934, 1.278, 13.394], [3.768, 5.417, 13.398], [2.907, 7.996, 13.399], [2.084, 6.3, 14.622], [6.243, 2.144, 14.629], [7.88, 5.48, 14.646], [0.445, 2.979, 14.656], [4.595, 7.127, 14.656], [3.73, 1.333, 14.664], [7.058, 7.94, 14.706], [2.903, 3.794, 14.707], [5.427, 4.662, 14.71], [1.27, 0.51, 14.713], [5.412, 4.634, 17.038], [2.913, 3.794, 17.038], [0.427, 2.968, 17.014], [6.242, 2.136, 16.999], [4.583, 7.122, 17.013], [2.084, 6.292, 16.995], [7.899, 5.462, 17.011], [3.744, 1.308, 17.018], [1.256, 0.48, 17.04], [7.069, 7.949, 17.037], [3.746, 5.465, 18.429], [1.253, 4.633, 18.424], [7.073, 3.799, 18.424], [4.58, 2.966, 18.431], [2.917, 7.954, 18.424], [0.424, 7.121, 18.43], [6.241, 6.293, 18.442], [2.085, 2.139, 18.444], [7.902, 1.31, 18.429], [5.41, 0.477, 18.426], [5.41, 4.632, 19.825], [2.918, 3.806, 19.824], [0.422, 2.974, 19.825], [6.242, 2.14, 19.823], [4.578, 7.128, 19.824], [2.086, 6.296, 19.822], [7.905, 5.462, 19.824], [3.749, 1.306, 19.824], [1.254, 0.475, 19.824], [7.074, 7.96, 19.824], [5.41, 4.622, 22.162], [2.916, 3.792, 22.16], [0.42, 2.961, 22.162], [6.243, 2.128, 22.161], [4.576, 7.114, 22.161], [2.088, 6.283, 22.159], [7.901, 5.451, 22.161], [3.746, 1.294, 22.16], [1.256, 0.465, 22.16], [7.073, 7.945, 22.16], [3.749, 5.456, 23.561], [1.254, 4.624, 23.554], [7.07, 3.791, 23.568], [4.58, 2.961, 23.547], [2.915, 7.943, 23.566], [0.426, 7.115, 23.55], [6.238, 6.284, 23.556], [2.082, 2.129, 23.553], [7.905, 1.297, 23.558], [5.408, 0.464, 23.552], [5.405, 4.628, 24.986], [2.919, 3.796, 24.945], [0.429, 2.961, 24.978], [6.236, 2.128, 24.96], [4.58, 7.113, 24.988], [2.083, 6.285, 24.98], [7.906, 5.461, 24.95], [3.746, 1.3, 24.944], [1.251, 0.464, 24.974], [7.074, 7.945, 24.946]]}, "structure_relaxed_in_r2scan": {"lattice_angstrom": [[8.311, 0.0, 0.0], [0.0, 8.311, 0.0], [1.417, 0.006, 41.985]], "species": ["Si", "Si", "Si", "Si", "Si", "Si", "Si", "Si", "Si", "Si", "Fe", "Fe", "Fe", "Fe", "Fe", "Fe", "Fe", "Fe", "Fe", "Fe", "As", "As", "As", "As", "Al", "In", "In", "In", "As", "As", "As", "As", "In", "In", "Al", "Al", "Al", "Al", "As", "As", "As", "As", "In", "In", "In", "In", "As", "As", "As", "As", "Al", "Al", "Al", "Al", "As", "As", "As", "As", "In", "In", "In", "In", "As", "As", "As", "As", "Al", "Al", "Al", "Al", "As", "As", "As", "As", "In", "In", "In", "In", "As", "As", "As", "As", "Al", "Al", "In", "Al", "Al", "Al", "As", "As", "As", "As", "Fe", "Fe", "Fe", "Fe", "Fe", "Fe", "Fe", "Fe", "Fe", "Fe", "Si", "Si", "Si", "Si", "Si", "Si", "Si", "Si", "Si", "Si", "Si", "Si", "Si", "Si", "Si", "Si", "Si", "Si", "Si", "Si", "Fe", "Fe", "Fe", "Fe", "Fe", "Fe", "Fe", "Fe", "Fe", "Fe", "Si", "Si", "Si", "Si", "Si", "Si", "Si", "Si", "Si", "Si", "Si", "Si", "Si", "Si", "Si", "Si", "Si", "Si", "Si", "Si", "Fe", "Fe", "Fe", "Fe", "Fe", "Fe", "Fe", "Fe", "Fe", "Fe", "Si", "Si", "Si", "Si", "Si", "Si", "Si", "Si", "Si", "Si"], "cartesian_positions_angstrom": [[1.538, 3.804, -14.643], [5.685, -0.382, -14.65], [6.487, 5.457, -14.645], [2.318, 1.309, -14.654], [0.654, 6.264, -14.601], [8.131, 0.472, -14.583], [4.782, 2.108, -14.65], [3.982, 4.639, -14.558], [7.344, 2.964, -14.603], [3.18, 7.1, -14.582], [2.304, 5.448, -13.288], [8.163, 4.631, -13.29], [4.896, 6.31, -13.264], [0.714, 2.157, -13.31], [5.66, 3.771, -13.421], [6.447, 1.302, -13.352], [4.005, 0.462, -13.346], [1.49, -0.362, -13.368], [3.141, 2.921, -13.25], [7.288, 7.096, -13.212], [6.432, 5.171, -11.802], [2.394, 1.102, -11.822], [1.464, 3.776, -11.772], [5.615, -0.284, -11.734], [8.053, 0.738, -11.757], [3.544, 5.952, -11.137], [0.712, 6.488, -11.32], [5.057, 2.492, -11.337], [7.854, 1.989, -8.715], [0.363, 6.238, -8.582], [4.427, 2.173, -8.65], [3.833, 6.24, -8.492], [1.968, 2.342, -9.464], [6.248, 6.498, -9.417], [0.032, 0.055, -7.261], [-0.037, 4.053, -7.332], [4.154, 8.402, -7.26], [4.165, 4.15, -7.189], [6.241, -0.018, -5.903], [6.255, 4.176, -5.883], [2.094, 0.032, -5.886], [2.037, 4.128, -5.906], [6.233, 6.233, -4.298], [6.233, 2.078, -4.298], [2.078, 6.233, -4.298], [2.078, 2.078, -4.298], [0.0, 6.233, -2.695], [0.0, 2.078, -2.695], [4.156, 6.233, -2.695], [4.156, 2.078, -2.695], [0.0, 0.0, -1.348], [0.0, 4.156, -1.348], [4.156, 8.311, -1.348], [4.156, 4.156, -1.348], [6.233, 0.0, 0.0], [6.233, 4.156, 0.0], [2.078, 0.0, 0.0], [2.078, 4.156, 0.0], [6.233, 6.233, 1.603], [6.233, 2.078, 1.603], [2.078, 6.233, 1.603], [2.078, 2.078, 1.603], [0.0, 6.233, 3.206], [0.0, 2.078, 3.206], [4.156, 6.233, 3.206], [4.156, 2.078, 3.206], [0.0, 0.0, 4.554], [0.0, 4.156, 4.554], [4.156, 8.311, 4.554], [4.156, 4.156, 4.554], [6.256, 0.021, 5.904], [6.227, 4.139, 5.896], [2.055, 0.024, 5.905], [2.084, 4.118, 5.892], [2.005, 6.217, 7.442], [6.324, 6.232, 7.468], [6.243, 2.085, 7.542], [2.073, 2.078, 7.563], [4.152, 6.308, 8.894], [-0.006, 2.375, 9.148], [4.167, 1.771, 9.138], [0.018, 6.057, 9.148], [4.186, 4.084, 9.796], [0.002, 0.06, 9.827], [4.194, 7.009, 11.44], [0.216, 2.873, 11.735], [8.093, 5.564, 11.742], [3.957, 1.455, 11.745], [5.611, 4.434, 11.798], [2.745, 3.963, 11.806], [1.42, 0.338, 11.828], [6.906, 8.122, 11.83], [2.088, 2.15, 13.195], [6.233, 6.293, 13.208], [1.243, 4.614, 13.372], [7.084, 3.818, 13.388], [0.388, 7.175, 13.372], [5.399, 0.461, 13.396], [4.548, 3.026, 13.377], [7.942, 1.268, 13.383], [3.778, 5.418, 13.387], [2.92, 7.993, 13.411], [2.083, 6.295, 14.612], [6.241, 2.138, 14.616], [7.88, 5.484, 14.64], [0.446, 2.961, 14.648], [4.599, 7.113, 14.657], [3.729, 1.34, 14.653], [7.06, 7.945, 14.7], [2.9, 3.799, 14.699], [5.429, 4.646, 14.701], [1.267, 0.493, 14.704], [5.412, 4.634, 17.03], [2.914, 3.798, 17.03], [0.426, 2.971, 17.006], [6.241, 2.138, 16.99], [4.581, 7.125, 17.009], [2.083, 6.294, 16.989], [7.901, 5.463, 17.003], [3.746, 1.309, 17.008], [1.256, 0.479, 17.032], [7.07, 7.952, 17.03], [3.749, 5.465, 18.439], [1.254, 4.632, 18.436], [7.071, 3.8, 18.435], [4.577, 2.967, 18.44], [2.915, 7.956, 18.435], [0.421, 7.122, 18.44], [6.24, 6.294, 18.454], [2.085, 2.139, 18.454], [7.905, 1.31, 18.438], [5.411, 0.476, 18.438], [5.41, 4.628, 19.846], [2.917, 3.804, 19.845], [0.42, 2.972, 19.844], [6.242, 2.138, 19.841], [4.576, 7.127, 19.844], [2.085, 6.293, 19.841], [7.904, 5.459, 19.844], [3.749, 1.304, 19.844], [1.253, 0.473, 19.845], [7.073, 7.959, 19.844], [5.41, 4.628, 22.182], [2.917, 3.799, 22.178], [0.42, 2.968, 22.181], [6.243, 2.136, 22.179], [4.576, 7.122, 22.181], [2.088, 6.291, 22.18], [7.902, 5.458, 22.179], [3.745, 1.302, 22.179], [1.256, 0.473, 22.181], [7.073, 7.953, 22.178], [3.75, 5.46, 23.587], [1.254, 4.63, 23.581], [7.07, 3.798, 23.594], [4.578, 2.967, 23.58], [2.915, 7.952, 23.591], [0.425, 7.121, 23.578], [6.24, 6.292, 23.583], [2.084, 2.138, 23.583], [7.905, 1.302, 23.585], [5.408, 0.471, 23.58], [5.408, 4.632, 25.039], [2.92, 3.802, 25.001], [0.428, 2.965, 25.023], [6.236, 2.132, 25.002], [4.58, 7.118, 25.03], [2.084, 6.288, 25.022], [7.904, 5.462, 25.0], [3.743, 1.305, 24.996], [1.252, 0.471, 25.028], [7.074, 7.951, 24.997]]}}, {"contact_face": "(001)", "contact_strains_percent": [3.2, 3.2], "area_angstrom2": 69.1, "formula": "Al15As33Fe36In17Si54", "electron_barrier_eV": 0.49, "hole_barrier_eV": 0.87, "interface_energy_J_per_m2": 1.95, "rough_electron_barriers_at_the_semiconductors_upper_and_lower_faces_from_the_field_in_its_middle_eV": [0.44, 0.55], "depth_of_the_deepest_atom_whose_bonding_differs_from_the_bulks_angstrom": 4.3, "k_mesh": [4, 4, 1], "largest_force_eV_per_angstrom": 0.057, "relaxation_settled": true, "thickest_mixed_layer_angstrom": 0.0, "contact_atoms": 90, "contact_atoms_over_3.6_angstrom_from_the_semiconductors": 57, "structure_from_the_learned_potential": {"lattice_angstrom": [[8.311, 0.0, 0.0], [0.0, 8.311, 0.0], [-3.864, -3.78, 39.651]], "species": ["Si", "Si", "Si", "Si", "Si", "Si", "Si", "Si", "Si", "Fe", "Fe", "Fe", "Fe", "Fe", "Fe", "Fe", "Fe", "Fe", "As", "As", "As", "As", "In", "In", "In", "In", "As", "As", "As", "In", "As", "Al", "Al", "Al", "Al", "As", "As", "As", "As", "In", "In", "In", "In", "As", "As", "As", "As", "Al", "Al", "Al", "Al", "As", "As", "As", "As", "In", "In", "In", "In", "As", "As", "As", "As", "Al", "Al", "Al", "Al", "As", "As", "As", "As", "In", "In", "In", "In", "As", "Al", "Al", "As", "As", "Al", "As", "As", "Fe", "Fe", "Fe", "Fe", "Fe", "Fe", "Fe", "Fe", "Fe", "Si", "Si", "Si", "Si", "Si", "Si", "Si", "Si", "Si", "Si", "Si", "Si", "Si", "Si", "Si", "Si", "Si", "Si", "Fe", "Fe", "Fe", "Fe", "Fe", "Fe", "Fe", "Fe", "Fe", "Si", "Si", "Si", "Si", "Si", "Si", "Si", "Si", "Si", "Si", "Si", "Si", "Si", "Si", "Si", "Si", "Si", "Si", "Fe", "Fe", "Fe", "Fe", "Fe", "Fe", "Fe", "Fe", "Fe", "Si", "Si", "Si", "Si", "Si", "Si", "Si", "Si", "Si"], "cartesian_positions_angstrom": [[6.813, 4.064, -14.543], [6.783, 6.781, -14.541], [1.2, 4.025, -14.521], [1.236, 1.265, -14.533], [3.986, 1.249, -14.484], [4.0, 6.801, -14.482], [1.225, 6.795, -14.468], [6.789, 1.272, -14.46], [3.996, 4.054, -14.449], [5.441, 2.696, -13.365], [5.405, -0.143, -13.299], [2.555, 5.388, -13.277], [5.474, 5.429, -13.274], [8.157, -0.136, -13.279], [2.56, 2.632, -13.298], [8.128, 5.378, -13.149], [2.575, -0.114, -13.228], [8.193, 2.704, -13.179], [6.731, 6.965, -11.826], [6.59, 3.912, -11.753], [1.434, 3.991, -11.737], [1.169, 1.21, -11.836], [4.413, 1.472, -11.428], [3.971, 6.631, -11.433], [1.147, 6.753, -11.219], [6.537, 5.616, -9.453], [4.18, 2.009, -8.773], [4.096, 6.182, -8.732], [0.559, 6.282, -8.566], [1.682, 2.321, -9.432], [7.676, 2.133, -8.478], [-0.005, 0.082, -7.246], [0.058, 4.092, -7.178], [4.166, 8.271, -7.31], [4.173, 4.11, -7.344], [6.216, -0.026, -5.913], [6.226, 4.198, -5.92], [2.101, 0.01, -5.92], [2.152, 4.13, -5.9], [6.233, 6.233, -4.298], [6.233, 2.078, -4.298], [2.078, 6.233, -4.298], [2.078, 2.078, -4.298], [0.0, 6.233, -2.695], [0.0, 2.078, -2.695], [4.156, 6.233, -2.695], [4.156, 2.078, -2.695], [0.0, 0.0, -1.348], [0.0, 4.156, -1.348], [4.156, 8.311, -1.348], [4.156, 4.156, -1.348], [6.233, 0.0, 0.0], [6.233, 4.156, 0.0], [2.078, 0.0, 0.0], [2.078, 4.156, 0.0], [6.233, 6.233, 1.603], [6.233, 2.078, 1.603], [2.078, 6.233, 1.603], [2.078, 2.078, 1.603], [0.0, 6.233, 3.206], [0.0, 2.078, 3.206], [4.156, 6.233, 3.206], [4.156, 2.078, 3.206], [0.0, 0.0, 4.554], [0.0, 4.156, 4.554], [4.156, 8.311, 4.554], [4.156, 4.156, 4.554], [6.252, -0.01, 5.995], [6.25, 4.129, 5.915], [2.062, -0.014, 5.94], [2.062, 4.142, 5.825], [7.03, 2.1, 7.455], [6.936, 6.17, 7.415], [1.85, 6.156, 7.474], [1.988, 2.116, 7.51], [5.623, 2.737, 9.944], [2.947, 3.007, 9.908], [8.502, 5.867, 9.929], [5.699, 6.006, 9.962], [8.558, 3.13, 9.977], [2.917, 5.837, 9.934], [8.256, 0.196, 10.01], [3.058, 0.265, 10.021], [7.03, 4.405, 11.384], [4.358, 4.409, 11.373], [1.494, 1.626, 11.485], [1.523, 7.237, 11.513], [7.103, 1.7, 11.524], [1.539, 4.427, 11.522], [4.312, 7.176, 11.558], [7.068, 7.156, 11.574], [4.292, 1.654, 11.569], [2.931, 3.045, 12.739], [2.945, 5.806, 12.742], [5.705, 0.275, 12.752], [8.448, 5.793, 12.75], [8.446, 3.053, 12.782], [5.689, 3.067, 12.78], [8.448, 0.267, 12.806], [5.677, 5.754, 12.794], [2.909, 0.262, 12.807], [5.688, 3.042, 15.11], [5.689, 0.261, 15.086], [5.685, 5.779, 15.115], [2.918, 3.038, 15.088], [2.909, 0.259, 15.116], [2.921, 5.789, 15.088], [8.452, 3.036, 15.109], [8.458, 0.262, 15.118], [8.454, 5.789, 15.092], [4.3, 1.648, 16.455], [4.3, 7.18, 16.457], [4.3, 4.413, 16.474], [1.53, 1.648, 16.469], [1.53, 7.18, 16.463], [1.532, 4.415, 16.45], [7.072, 1.647, 16.464], [7.073, 7.18, 16.456], [7.073, 4.414, 16.478], [5.687, 3.028, 17.805], [5.688, 0.259, 17.793], [5.687, 5.805, 17.804], [2.915, 3.032, 17.801], [2.918, 0.259, 17.798], [2.914, 5.802, 17.804], [8.461, 3.032, 17.807], [8.457, 0.258, 17.804], [8.461, 5.802, 17.806], [5.689, 3.024, 20.116], [5.692, 0.251, 20.109], [5.688, 5.793, 20.116], [2.908, 3.027, 20.115], [2.907, 0.249, 20.114], [2.907, 5.792, 20.123], [8.456, 3.023, 20.123], [8.455, 0.25, 20.125], [8.459, 5.795, 20.126], [4.302, 1.639, 21.437], [4.3, 7.178, 21.445], [4.301, 4.407, 21.459], [1.527, 1.638, 21.456], [1.528, 7.178, 21.477], [1.527, 4.409, 21.467], [7.068, 1.639, 21.466], [7.07, 7.179, 21.461], [7.069, 4.406, 21.452], [5.682, 3.021, 22.83], [5.674, 0.258, 22.802], [5.681, 5.793, 22.799], [2.924, 3.02, 22.795], [2.93, 0.262, 22.793], [2.925, 5.795, 22.841], [8.448, 3.026, 22.832], [8.449, 0.261, 22.849], [8.447, 5.788, 22.835]]}, "structure_relaxed_in_r2scan": {"lattice_angstrom": [[8.311, 0.0, 0.0], [0.0, 8.311, 0.0], [-3.875, -3.785, 39.768]], "species": ["Si", "Si", "Si", "Si", "Si", "Si", "Si", "Si", "Si", "Fe", "Fe", "Fe", "Fe", "Fe", "Fe", "Fe", "Fe", "Fe", "As", "As", "As", "As", "In", "In", "In", "In", "As", "As", "As", "In", "As", "Al", "Al", "Al", "Al", "As", "As", "As", "As", "In", "In", "In", "In", "As", "As", "As", "As", "Al", "Al", "Al", "Al", "As", "As", "As", "As", "In", "In", "In", "In", "As", "As", "As", "As", "Al", "Al", "Al", "Al", "As", "As", "As", "As", "In", "In", "In", "In", "As", "Al", "Al", "As", "As", "Al", "As", "As", "Fe", "Fe", "Fe", "Fe", "Fe", "Fe", "Fe", "Fe", "Fe", "Si", "Si", "Si", "Si", "Si", "Si", "Si", "Si", "Si", "Si", "Si", "Si", "Si", "Si", "Si", "Si", "Si", "Si", "Fe", "Fe", "Fe", "Fe", "Fe", "Fe", "Fe", "Fe", "Fe", "Si", "Si", "Si", "Si", "Si", "Si", "Si", "Si", "Si", "Si", "Si", "Si", "Si", "Si", "Si", "Si", "Si", "Si", "Fe", "Fe", "Fe", "Fe", "Fe", "Fe", "Fe", "Fe", "Fe", "Si", "Si", "Si", "Si", "Si", "Si", "Si", "Si", "Si"], "cartesian_positions_angstrom": [[6.813, 4.057, -14.575], [6.789, 6.799, -14.573], [1.218, 4.03, -14.556], [1.232, 1.271, -14.567], [4.004, 1.261, -14.533], [4.017, 6.797, -14.525], [1.234, 6.805, -14.502], [6.791, 1.267, -14.494], [4.015, 4.054, -14.489], [5.437, 2.687, -13.386], [5.394, -0.14, -13.326], [2.58, 5.405, -13.315], [5.472, 5.443, -13.3], [8.176, -0.134, -13.299], [2.58, 2.628, -13.315], [8.123, 5.381, -13.178], [2.601, -0.098, -13.273], [8.22, 2.717, -13.188], [6.727, 6.998, -11.84], [6.572, 3.918, -11.778], [1.45, 4.019, -11.777], [1.192, 1.204, -11.853], [4.403, 1.47, -11.443], [3.968, 6.605, -11.454], [1.134, 6.755, -11.232], [6.507, 5.586, -9.507], [4.216, 2.019, -8.756], [4.067, 6.186, -8.715], [0.519, 6.269, -8.552], [1.719, 2.382, -9.476], [7.701, 2.12, -8.519], [-0.012, 0.082, -7.251], [0.04, 4.072, -7.186], [4.157, 8.275, -7.307], [4.163, 4.112, -7.334], [6.212, -0.022, -5.904], [6.218, 4.188, -5.904], [2.091, 0.008, -5.909], [2.134, 4.135, -5.888], [6.233, 6.233, -4.298], [6.233, 2.078, -4.298], [2.078, 6.233, -4.298], [2.078, 2.078, -4.298], [0.0, 6.233, -2.695], [0.0, 2.078, -2.695], [4.156, 6.233, -2.695], [4.156, 2.078, -2.695], [0.0, 0.0, -1.348], [0.0, 4.156, -1.348], [4.156, 8.311, -1.348], [4.156, 4.156, -1.348], [6.233, 0.0, 0.0], [6.233, 4.156, 0.0], [2.078, 0.0, 0.0], [2.078, 4.156, 0.0], [6.233, 6.233, 1.603], [6.233, 2.078, 1.603], [2.078, 6.233, 1.603], [2.078, 2.078, 1.603], [0.0, 6.233, 3.206], [0.0, 2.078, 3.206], [4.156, 6.233, 3.206], [4.156, 2.078, 3.206], [0.0, 0.0, 4.554], [0.0, 4.156, 4.554], [4.156, 8.311, 4.554], [4.156, 4.156, 4.554], [6.266, -0.03, 6.004], [6.267, 4.155, 5.934], [2.069, 0.031, 5.93], [2.064, 4.176, 5.808], [6.648, 2.097, 7.571], [6.97, 6.178, 7.493], [2.016, 6.205, 7.484], [2.411, 2.158, 7.465], [5.588, 2.735, 10.0], [2.94, 3.006, 9.948], [8.488, 5.843, 9.911], [5.682, 6.028, 9.968], [8.564, 3.104, 9.861], [2.911, 5.809, 9.963], [8.211, 0.184, 9.955], [3.09, 0.232, 9.999], [6.999, 4.359, 11.3], [4.333, 4.399, 11.423], [1.463, 1.599, 11.396], [1.501, 7.224, 11.484], [7.089, 1.671, 11.528], [1.496, 4.392, 11.491], [4.278, 7.152, 11.556], [7.063, 7.134, 11.566], [4.248, 1.634, 11.578], [2.891, 3.025, 12.746], [2.9, 5.781, 12.745], [5.678, 0.252, 12.762], [8.441, 5.774, 12.744], [8.432, 3.028, 12.762], [5.669, 3.026, 12.792], [8.44, 0.252, 12.795], [5.673, 5.745, 12.794], [2.88, 0.243, 12.801], [5.675, 3.025, 15.127], [5.674, 0.25, 15.106], [5.677, 5.778, 15.126], [2.896, 3.027, 15.106], [2.898, 0.252, 15.127], [2.896, 5.78, 15.102], [8.444, 3.03, 15.116], [8.444, 0.251, 15.125], [8.446, 5.779, 15.105], [4.284, 1.638, 16.477], [4.285, 7.171, 16.476], [4.288, 4.406, 16.485], [1.516, 1.636, 16.485], [1.518, 7.174, 16.478], [1.517, 4.405, 16.475], [7.062, 1.638, 16.475], [7.06, 7.171, 16.473], [7.058, 4.405, 16.492], [5.674, 3.018, 17.831], [5.677, 0.25, 17.821], [5.674, 5.794, 17.831], [2.902, 3.022, 17.828], [2.902, 0.249, 17.828], [2.9, 5.791, 17.83], [8.446, 3.02, 17.833], [8.444, 0.248, 17.832], [8.446, 5.793, 17.832], [5.679, 3.022, 20.164], [5.682, 0.251, 20.16], [5.68, 5.795, 20.162], [2.903, 3.024, 20.161], [2.904, 0.25, 20.162], [2.902, 5.793, 20.168], [8.448, 3.022, 20.167], [8.447, 0.25, 20.17], [8.449, 5.794, 20.169], [4.293, 1.638, 21.496], [4.294, 7.178, 21.501], [4.294, 4.408, 21.505], [1.521, 1.636, 21.51], [1.522, 7.177, 21.522], [1.52, 4.406, 21.514], [7.062, 1.639, 21.515], [7.063, 7.178, 21.515], [7.06, 4.406, 21.508], [5.672, 3.02, 22.897], [5.673, 0.256, 22.87], [5.67, 5.79, 22.866], [2.917, 3.024, 22.862], [2.916, 0.254, 22.864], [2.917, 5.792, 22.905], [8.442, 3.019, 22.89], [8.445, 0.257, 22.91], [8.446, 5.792, 22.889]]}}, {"contact_face": "(100)", "contact_strains_percent": [3.0, -2.1], "area_angstrom2": 69.1, "formula": "Al16As32Fe30In14Si50", "electron_barrier_eV": 0.59, "hole_barrier_eV": 0.77, "interface_energy_J_per_m2": 1.87, "rough_electron_barriers_at_the_semiconductors_upper_and_lower_faces_from_the_field_in_its_middle_eV": [0.77, 0.41], "depth_of_the_deepest_atom_whose_bonding_differs_from_the_bulks_angstrom": 4.2, "k_mesh": [4, 2, 1], "largest_force_eV_per_angstrom": 0.062, "relaxation_settled": true, "thickest_mixed_layer_angstrom": 0.0, "contact_atoms": 80, "contact_atoms_over_3.6_angstrom_from_the_semiconductors": 54, "structure_from_the_learned_potential": {"lattice_angstrom": [[4.156, 4.156, 0.0], [-8.311, 8.311, 0.0], [1.987, -5.322, 36.419]], "species": ["Fe", "Fe", "Fe", "Fe", "Fe", "Si", "Si", "Si", "Si", "Si", "Si", "Si", "Si", "Si", "Si", "Fe", "Fe", "Fe", "Fe", "Fe", "As", "As", "As", "As", "In", "Al", "Al", "Al", "Al", "As", "As", "As", "As", "As", "In", "In", "In", "In", "As", "As", "As", "As", "Al", "Al", "Al", "Al", "As", "As", "As", "As", "In", "In", "In", "In", "As", "As", "As", "As", "Al", "Al", "Al", "Al", "As", "As", "As", "As", "In", "In", "In", "In", "As", "As", "As", "In", "Al", "Al", "As", "Al", "As", "As", "Al", "As", "Fe", "Fe", "Fe", "Fe", "Fe", "Si", "Si", "Si", "Si", "Si", "Si", "Si", "Si", "Si", "Si", "Fe", "Fe", "Fe", "Fe", "Fe", "Si", "Si", "Si", "Si", "Si", "Si", "Si", "Si", "Si", "Si", "Fe", "Fe", "Fe", "Fe", "Fe", "Si", "Si", "Si", "Si", "Si", "Si", "Si", "Si", "Si", "Si", "Fe", "Fe", "Fe", "Fe", "Fe", "Si", "Si", "Si", "Si", "Si", "Si", "Si", "Si", "Si", "Si"], "cartesian_positions_angstrom": [[0.876, 3.499, -13.342], [-4.928, 11.0, -13.363], [-1.623, 4.328, -13.375], [-2.436, 10.163, -13.321], [-4.111, 5.183, -13.376], [-0.857, 2.547, -11.906], [-3.228, 11.939, -11.907], [0.808, 7.528, -12.03], [-4.886, 6.974, -11.945], [2.556, 4.395, -11.8], [-6.62, 10.057, -11.953], [0.072, 5.246, -11.993], [-4.078, 9.229, -11.916], [-2.431, 6.126, -11.896], [-1.686, 8.428, -11.861], [0.78, 3.472, -10.684], [-4.879, 10.909, -10.747], [-1.662, 4.351, -10.77], [-2.367, 10.286, -10.591], [-4.115, 5.132, -10.769], [0.826, 7.611, -9.296], [-4.722, 6.34, -8.878], [-0.526, 2.038, -8.63], [-3.725, 10.459, -8.672], [-6.362, 9.991, -9.012], [-0.064, 8.647, -7.247], [-4.14, 8.309, -7.412], [0.063, 0.006, -7.249], [-0.066, 3.997, -7.181], [-0.053, 5.242, -9.298], [-2.116, 8.253, -5.956], [-6.163, 8.325, -5.912], [2.085, 4.132, -5.934], [-2.147, 4.205, -5.873], [-2.078, 6.233, -4.298], [-6.233, 6.233, -4.298], [2.078, 2.078, -4.298], [2.078, 6.233, -4.298], [0.0, 6.233, -2.695], [-4.156, 6.233, -2.695], [-4.156, 10.389, -2.695], [0.0, 2.078, -2.695], [0.0, 8.311, -1.348], [-4.156, 8.311, -1.348], [0.0, 0.0, -1.348], [0.0, 4.156, -1.348], [-2.078, 8.311, 0.0], [-6.233, 8.311, 0.0], [2.078, 4.156, 0.0], [-2.078, 4.156, 0.0], [-2.078, 6.233, 1.603], [-6.233, 6.233, 1.603], [2.078, 2.078, 1.603], [2.078, 6.233, 1.603], [0.0, 6.233, 3.206], [-4.156, 6.233, 3.206], [-4.156, 10.389, 3.206], [0.0, 2.078, 3.206], [0.0, 8.311, 4.554], [-4.156, 8.311, 4.554], [0.0, 0.0, 4.554], [0.0, 4.156, 4.554], [-2.08, 8.375, 5.934], [-6.234, 8.34, 5.94], [2.077, 4.1, 5.908], [-2.078, 4.12, 5.838], [-2.16, 6.196, 7.376], [-1.949, 2.084, 7.439], [-2.54, 10.445, 7.598], [-5.764, 10.395, 7.607], [-4.316, 6.302, 8.812], [0.03, 5.59, 8.928], [0.169, 1.691, 8.966], [3.399, 3.628, 10.197], [0.389, 3.491, 10.586], [-4.543, 4.95, 10.838], [-2.96, 9.85, 10.907], [-3.868, 7.522, 10.913], [-2.109, 3.992, 10.969], [-1.113, 6.726, 10.992], [1.406, 5.85, 11.122], [-6.216, 8.544, 11.335], [2.004, 4.021, 12.416], [-2.872, 5.747, 12.466], [-5.462, 6.495, 12.495], [-0.488, 4.946, 12.522], [-3.698, 11.485, 12.503], [-5.486, 10.558, 13.606], [-0.446, 0.798, 13.625], [0.356, 3.075, 13.638], [-4.615, 4.765, 13.715], [-2.15, 3.915, 13.729], [-3.733, 7.457, 13.73], [-2.997, 9.72, 13.729], [1.27, 5.769, 13.745], [-1.231, 6.666, 13.816], [-6.227, 8.301, 13.798], [-2.942, 5.687, 15.119], [2.044, 4.016, 15.099], [-5.429, 6.524, 15.122], [-0.456, 4.842, 15.126], [-3.775, 11.512, 15.117], [-5.478, 10.559, 16.388], [-2.987, 9.732, 16.41], [0.346, 3.07, 16.394], [-2.151, 3.903, 16.42], [-4.645, 4.742, 16.418], [-6.241, 8.284, 16.437], [-3.74, 7.455, 16.43], [-0.42, 0.801, 16.395], [1.251, 5.78, 16.419], [-1.241, 6.621, 16.437], [-3.782, 11.491, 17.765], [-5.44, 6.506, 17.771], [2.04, 4.015, 17.757], [-0.452, 4.844, 17.773], [-2.944, 5.68, 17.764], [-5.483, 10.551, 19.082], [-2.988, 9.719, 19.097], [0.338, 3.07, 19.091], [-2.152, 3.903, 19.099], [-4.646, 4.733, 19.098], [-6.239, 8.276, 19.098], [-3.742, 7.446, 19.108], [-0.42, 0.797, 19.092], [1.246, 5.785, 19.097], [-1.247, 6.616, 19.107], [-3.782, 11.49, 20.409], [-5.442, 6.5, 20.422], [2.034, 4.011, 20.403], [-0.453, 4.845, 20.429], [-2.946, 5.671, 20.41], [-5.491, 10.547, 21.753], [-2.988, 9.708, 21.787], [0.333, 3.07, 21.788], [-2.151, 3.906, 21.791], [-4.641, 4.731, 21.782], [-6.241, 8.264, 21.77], [-3.746, 7.436, 21.807], [-0.423, 0.794, 21.786], [1.245, 5.789, 21.781], [-1.249, 6.615, 21.795]]}, "structure_relaxed_in_r2scan": {"lattice_angstrom": [[4.156, 4.156, 0.0], [-8.311, 8.311, 0.0], [1.986, -5.34, 36.442]], "species": ["Fe", "Fe", "Fe", "Fe", "Fe", "Si", "Si", "Si", "Si", "Si", "Si", "Si", "Si", "Si", "Si", "Fe", "Fe", "Fe", "Fe", "Fe", "As", "As", "As", "As", "In", "Al", "Al", "Al", "Al", "As", "As", "As", "As", "As", "In", "In", "In", "In", "As", "As", "As", "As", "Al", "Al", "Al", "Al", "As", "As", "As", "As", "In", "In", "In", "In", "As", "As", "As", "As", "Al", "Al", "Al", "Al", "As", "As", "As", "As", "In", "In", "In", "In", "As", "As", "As", "In", "Al", "Al", "As", "Al", "As", "As", "Al", "As", "Fe", "Fe", "Fe", "Fe", "Fe", "Si", "Si", "Si", "Si", "Si", "Si", "Si", "Si", "Si", "Si", "Fe", "Fe", "Fe", "Fe", "Fe", "Si", "Si", "Si", "Si", "Si", "Si", "Si", "Si", "Si", "Si", "Fe", "Fe", "Fe", "Fe", "Fe", "Si", "Si", "Si", "Si", "Si", "Si", "Si", "Si", "Si", "Si", "Fe", "Fe", "Fe", "Fe", "Fe", "Si", "Si", "Si", "Si", "Si", "Si", "Si", "Si", "Si", "Si"], "cartesian_positions_angstrom": [[0.892, 3.527, -13.36], [-4.91, 11.014, -13.362], [-1.617, 4.341, -13.403], [-2.425, 10.182, -13.336], [-4.102, 5.195, -13.393], [-0.846, 2.581, -11.912], [-3.186, 11.951, -11.938], [0.83, 7.548, -12.029], [-4.869, 6.972, -11.954], [2.546, 4.408, -11.837], [-6.597, 10.102, -11.943], [0.062, 5.254, -11.981], [-4.085, 9.261, -11.929], [-2.424, 6.134, -11.897], [-1.661, 8.445, -11.881], [0.788, 3.489, -10.682], [-4.837, 10.965, -10.725], [-1.659, 4.362, -10.782], [-2.376, 10.285, -10.583], [-4.109, 5.157, -10.78], [0.774, 7.627, -9.302], [-4.674, 6.351, -8.879], [-0.557, 2.025, -8.683], [-3.702, 10.471, -8.659], [-6.363, 10.198, -8.933], [-0.073, 8.639, -7.241], [-4.148, 8.318, -7.426], [0.069, 0.043, -7.265], [-0.098, 3.992, -7.206], [-0.067, 5.264, -9.286], [-2.132, 8.263, -5.952], [-6.166, 8.325, -5.909], [2.077, 4.124, -5.954], [-2.159, 4.194, -5.861], [-2.078, 6.233, -4.298], [-6.233, 6.233, -4.298], [2.078, 2.078, -4.298], [2.078, 6.233, -4.298], [0.0, 6.233, -2.695], [-4.156, 6.233, -2.695], [-4.156, 10.389, -2.695], [0.0, 2.078, -2.695], [0.0, 8.311, -1.348], [-4.156, 8.311, -1.348], [0.0, 0.0, -1.348], [0.0, 4.156, -1.348], [-2.078, 8.311, 0.0], [-6.233, 8.311, 0.0], [2.078, 4.156, 0.0], [-2.078, 4.156, 0.0], [-2.078, 6.233, 1.603], [-6.233, 6.233, 1.603], [2.078, 2.078, 1.603], [2.078, 6.233, 1.603], [0.0, 6.233, 3.206], [-4.156, 6.233, 3.206], [-4.156, 10.389, 3.206], [0.0, 2.078, 3.206], [0.0, 8.311, 4.554], [-4.156, 8.311, 4.554], [0.0, 0.0, 4.554], [0.0, 4.156, 4.554], [-2.083, 8.414, 5.94], [-6.24, 8.355, 5.957], [2.067, 4.124, 5.902], [-2.08, 4.123, 5.814], [-2.069, 6.209, 7.324], [-1.999, 2.116, 7.452], [-2.404, 10.475, 7.686], [-5.857, 10.421, 7.638], [-4.169, 6.318, 8.803], [0.004, 5.597, 8.918], [0.101, 1.693, 8.959], [3.354, 3.601, 10.173], [0.379, 3.477, 10.599], [-4.491, 4.942, 10.814], [-2.895, 9.9, 10.766], [-3.802, 7.539, 10.924], [-2.077, 3.968, 10.916], [-1.102, 6.742, 10.994], [1.413, 5.849, 11.143], [-6.252, 8.455, 11.208], [2.006, 3.988, 12.39], [-2.837, 5.753, 12.447], [-5.446, 6.502, 12.453], [-0.486, 4.936, 12.505], [-3.688, 11.46, 12.474], [-5.473, 10.552, 13.602], [-0.456, 0.782, 13.599], [0.356, 3.072, 13.618], [-4.591, 4.78, 13.682], [-2.14, 3.906, 13.702], [-3.719, 7.43, 13.722], [-2.974, 9.717, 13.7], [1.275, 5.742, 13.741], [-1.208, 6.651, 13.814], [-6.212, 8.285, 13.751], [-2.932, 5.674, 15.119], [2.053, 4.0, 15.082], [-5.42, 6.506, 15.107], [-0.445, 4.83, 15.124], [-3.761, 11.51, 15.09], [-5.468, 10.553, 16.381], [-2.974, 9.727, 16.4], [0.358, 3.061, 16.387], [-2.143, 3.894, 16.413], [-4.635, 4.734, 16.41], [-6.228, 8.27, 16.422], [-3.729, 7.444, 16.42], [-0.412, 0.786, 16.388], [1.262, 5.766, 16.415], [-1.232, 6.61, 16.432], [-3.773, 11.481, 17.751], [-5.431, 6.505, 17.764], [2.048, 4.002, 17.75], [-0.443, 4.84, 17.771], [-2.937, 5.67, 17.768], [-5.472, 10.546, 19.086], [-2.978, 9.717, 19.098], [0.348, 3.067, 19.096], [-2.145, 3.899, 19.107], [-4.636, 4.731, 19.106], [-6.229, 8.267, 19.1], [-3.735, 7.44, 19.113], [-0.411, 0.786, 19.092], [1.256, 5.775, 19.102], [-1.239, 6.609, 19.113], [-3.773, 11.483, 20.405], [-5.435, 6.492, 20.425], [2.045, 4.007, 20.405], [-0.447, 4.836, 20.432], [-2.936, 5.675, 20.424], [-5.483, 10.542, 21.761], [-2.98, 9.707, 21.802], [0.347, 3.069, 21.8], [-2.144, 3.905, 21.807], [-4.632, 4.731, 21.807], [-6.236, 8.265, 21.782], [-3.736, 7.436, 21.825], [-0.41, 0.788, 21.798], [1.256, 5.78, 21.791], [-1.239, 6.614, 21.808]]}}], "notes_on_the_results": {"notes": ["the search could add or remove atoms at the chemical potentials given, as if from a reservoir, and the interface energy includes what that gained; had the two crystals been their only source, with pure elements left over or the alloy's proportions shifted, the same cells would give 2.42 J/m², or less if those elements reacted in turn", "along (001) this ordered alloy is a stack of pure planes, and the search tried only three of each face's four endings, so which parent compound's layer meets the contact, and a surplus of up to a plane, may come from that limit or from only a slight preference"]}, "run_times": ["structure search with the learned potential PET-MAD, 4 runs (142 to 219 atoms): 784 to 1,529 s each on 16 vCPUs (AMD EPYC).", "r²SCAN relaxation in our DFT code, 3 runs (142 to 172 atoms): 224 to 258 s each on 16 vCPUs (AMD EPYC).", "r²SCAN single point in our DFT code (172 atoms): 1,299 s on 16 vCPUs (AMD EPYC).", "r²SCAN single point in our DFT code, 2 runs (142 to 155 atoms): 102 to 243 s each on 16 vCPUs (AMD EPYC)."]}